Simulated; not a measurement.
{"material": "amorphous Hf₀.₆Al₀.₄O₁.₈ on GaN", "family": "amorphous insulators on GaN and silicon carbide", "design": {"channel": "GaN", "host": "Hf", "guest": "Al", "share": 0.4, "nitrogen": 0}, "what": "one periodic stack of amorphous Hf₀.₆Al₀.₄O₁.₈ and GaN(0001), with two interfaces", "formula": "Al16Ga120Hf24H18N120O81", "method": "Quenched from the melt with the learned potential PET-MAD, and partly relaxed in r²SCAN with the channel's inner planes held. The barriers use this stack's line-up, HSE06 edges for the channel, and dielectric-dependent PBE0 edges for the vibrating glass. The channel is two mirrored halves, whose backs are capped with hydrogen and face each other across a gap.", "check_against_measurements": {"summary": "Barriers for holes were compared with 18 photoemission values from three groups, mostly of simple oxides on GaN. A change of insulator within one group's values was 0.63 eV off, against 1.03 eV for predicting no change, but among the metal oxides alone it was hardly better than predicting no change. Barriers for electrons failed the same check (1.6 eV off, no better than no change), and oxynitrides, the interface's own dipole and the other properties are unchecked.", "properties": {"barrier for holes": {"bar": "missed, with an error in a change of 0.63 eV, where 0.5 was allowed and predicting no change gives 1.03", "least_change_taken_as_resolved": "0.65 eV"}}, "failed": {"barrier for electrons": "an error in a change of 1.63 eV, against a bar of 0.50 and 1.60 for predicting no change"}}, "known_limit": "Against 12 measured cases on GaN and SiC, ten of this method's conduction edges were within about 0.8 eV, as often high as low. MgO's was about 3 eV too low, and that of an oxide of Al and Ti 1.5 eV too high. So a change in the barrier for electrons between insulators was no better than predicting none.", "caveats": ["By our own rule, a cell is partly crystallised if its cations' strongest Bragg peak is over half a perfect crystal's. Glassy ones have 0.15 to 0.4 of it, and some lie between.", "The hybrid's gaps of these glasses can miss those of real films by about 2 eV either way. Silica's is 9.9 eV against a measured 8.9 (Afanas'ev and Stesmans, 2000), and MgO's barriers on GaN are 2.3 eV for holes and 0.1 for electrons, against a measured 1.2 and 2.8 (Supardan and colleagues, 2019)."], "against_photoemission": "This very pair wasn't compared. In the check's HfO₂ on GaN, the barrier for holes is 0.31 eV above the median of 2 series of measurements (whose values span 1.3 eV). This design may miss by another amount.", "quench_ps": 13.8, "partly_crystallised": false, "strongest_bragg_peak_of_the_cations": 0.211, "barriers_ev": {"electrons": 1.907, "holes": 1.527}, "r2scan_gap_at_one_k_point_ev": 2.231, "largest_force_left_ev_angstrom": 0.096, "structure_from_learned_potential": {"lattice_angstrom": [[9.567, 5.524, 0.0], [-9.567, 5.524, 0.0], [0.0, 0.0, 44.754]], "sites_fractional": [["Ga", 0.996, 0.4962, 0.6276], ["Ga", 0.1667, 0.8267, 0.6274], ["Ga", 0.0016, 0.9991, 0.625], ["Ga", 0.169, 0.3299, 0.6273], ["Ga", 0.3331, 0.6647, 0.6253], ["Ga", 0.3346, 0.1661, 0.6251], ["Ga", 0.5043, 0.5024, 0.6256], ["Ga", 0.6633, 0.833, 0.6279], ["Ga", 0.5003, 0.9999, 0.6238], ["Ga", 0.6682, 0.3316, 0.6282], ["Ga", 0.8355, 0.6676, 0.626], ["Ga", 0.8418, 0.1706, 0.6288], ["N", 0.1637, 0.6614, 0.6122], ["N", 0.3298, 0.9967, 0.6124], ["N", 0.1689, 0.1666, 0.6117], ["N", 0.3344, 0.4976, 0.6127], ["N", 0.4999, 0.8327, 0.6116], ["N", 0.5042, 0.3341, 0.6121], ["N", 0.6691, 0.67, 0.6126], ["N", 0.8318, 0.9984, 0.6136], ["N", 0.6721, 0.1677, 0.6131], ["N", 0.8308, 0.4979, 0.613], ["N", 0.0029, 0.831, 0.6119], ["N", 0.0065, 0.3364, 0.6125], ["Ga", 0.1657, 0.6658, 0.5689], ["Ga", 0.3319, 0.999, 0.5686], ["Ga", 0.1671, 0.1672, 0.5684], ["Ga", 0.3329, 0.4992, 0.5689], ["Ga", 0.5004, 0.833, 0.5684], ["Ga", 0.5013, 0.3337, 0.5687], ["Ga", 0.6672, 0.6676, 0.5689], ["Ga", 0.8325, 0.9999, 0.5695], ["Ga", 0.6685, 0.1678, 0.5692], ["Ga", 0.8329, 0.4994, 0.5692], ["Ga", 0.0007, 0.8328, 0.5687], ["Ga", 0.0011, 0.334, 0.5692], ["N", 0.0, 0.5, 0.5546], ["N", 0.1667, 0.8333, 0.5546], ["N", 0.0, 0.0, 0.5546], ["N", 0.1667, 0.3333, 0.5546], ["N", 0.3333, 0.6667, 0.5546], ["N", 0.3333, 0.1667, 0.5546], ["N", 0.5, 0.5, 0.5546], ["N", 0.6667, 0.8333, 0.5546], ["N", 0.5, 0.0, 0.5546], ["N", 0.6667, 0.3333, 0.5546], ["N", 0.8333, 0.6667, 0.5546], ["N", 0.8333, 0.1667, 0.5546], ["Ga", 0.0, 0.5, 0.5109], ["Ga", 0.1667, 0.8333, 0.5109], ["Ga", 0.0, 0.0, 0.5109], ["Ga", 0.1667, 0.3333, 0.5109], ["Ga", 0.3333, 0.6667, 0.5109], ["Ga", 0.3333, 0.1667, 0.5109], ["Ga", 0.5, 0.5, 0.5109], ["Ga", 0.6667, 0.8333, 0.5109], ["Ga", 0.5, 0.0, 0.5109], ["Ga", 0.6667, 0.3333, 0.5109], ["Ga", 0.8333, 0.6667, 0.5109], ["Ga", 0.8333, 0.1667, 0.5109], ["N", 0.1667, 0.6667, 0.4966], ["N", 0.3333, 1.0, 0.4966], ["N", 0.1667, 0.1667, 0.4966], ["N", 0.3333, 0.5, 0.4966], ["N", 0.5, 0.8333, 0.4966], ["N", 0.5, 0.3333, 0.4966], ["N", 0.6667, 0.6667, 0.4966], ["N", 0.8333, 1.0, 0.4966], ["N", 0.6667, 0.1667, 0.4966], ["N", 0.8333, 0.5, 0.4966], ["N", 0.0, 0.8333, 0.4966], ["N", 1.0, 0.3333, 0.4966], ["Ga", 0.1667, 0.6667, 0.4528], ["Ga", 0.3333, 1.0, 0.4528], ["Ga", 0.1667, 0.1667, 0.4528], ["Ga", 0.3333, 0.5, 0.4528], ["Ga", 0.5, 0.8333, 0.4528], ["Ga", 0.5, 0.3333, 0.4528], ["Ga", 0.6667, 0.6667, 0.4528], ["Ga", 0.8333, 1.0, 0.4528], ["Ga", 0.6667, 0.1667, 0.4528], ["Ga", 0.8333, 0.5, 0.4528], ["Ga", 0.0, 0.8333, 0.4528], ["Ga", 1.0, 0.3333, 0.4528], ["N", 0.0, 0.5, 0.4385], ["N", 0.1667, 0.8333, 0.4385], ["N", 0.0, 0.0, 0.4385], ["N", 0.1667, 0.3333, 0.4385], ["N", 0.3333, 0.6667, 0.4385], ["N", 0.3333, 0.1667, 0.4385], ["N", 0.5, 0.5, 0.4385], ["N", 0.6667, 0.8333, 0.4385], ["N", 0.5, 0.0, 0.4385], ["N", 0.6667, 0.3333, 0.4385], ["N", 0.8333, 0.6667, 0.4385], ["N", 0.8333, 0.1667, 0.4385], ["Ga", 0.0, 0.5, 0.3948], ["Ga", 0.1667, 0.8333, 0.3948], ["Ga", 0.0, 0.0, 0.3948], ["Ga", 0.1667, 0.3333, 0.3948], ["Ga", 0.3333, 0.6667, 0.3948], ["Ga", 0.3333, 0.1667, 0.3948], ["Ga", 0.5, 0.5, 0.3948], ["Ga", 0.6667, 0.8333, 0.3948], ["Ga", 0.5, 0.0, 0.3948], ["Ga", 0.6667, 0.3333, 0.3948], ["Ga", 0.8333, 0.6667, 0.3948], ["Ga", 0.8333, 0.1667, 0.3948], ["N", 0.1667, 0.6667, 0.3805], ["N", 0.3333, 1.0, 0.3805], ["N", 0.1667, 0.1667, 0.3805], ["N", 0.3333, 0.5, 0.3805], ["N", 0.5, 0.8333, 0.3805], ["N", 0.5, 0.3333, 0.3805], ["N", 0.6667, 0.6667, 0.3805], ["N", 0.8333, 1.0, 0.3805], ["N", 0.6667, 0.1667, 0.3805], ["N", 0.8333, 0.5, 0.3805], ["N", 0.0, 0.8333, 0.3805], ["N", 1.0, 0.3333, 0.3805], ["H", 0.3333, 1.0, 0.3577], ["H", 0.1667, 0.1667, 0.3577], ["H", 0.3333, 0.5, 0.3577], ["H", 0.5, 0.8333, 0.3577], ["H", 0.6667, 0.6667, 0.3577], ["H", 0.6667, 0.1667, 0.3577], ["H", 0.8333, 0.5, 0.3577], ["H", 0.0, 0.8333, 0.3577], ["H", 1.0, 0.3333, 0.3577], ["Ga", 0.0024, 0.505, 0.0006], ["Ga", 0.1716, 0.8396, 0.9957], ["Ga", 0.0045, 0.0053, 0.0003], ["Ga", 0.1673, 0.3365, 0.0029], ["Ga", 0.3298, 0.6651, 0.996], ["Ga", 0.3333, 0.1687, 0.9998], ["Ga", 0.4977, 0.5047, 0.0009], ["Ga", 0.6689, 0.8365, 0.9991], ["Ga", 0.4954, 1.0, 0.0017], ["Ga", 0.6682, 0.3356, 0.0024], ["Ga", 0.8342, 0.6725, 0.0019], ["Ga", 0.8322, 0.1647, 0.9992], ["N", 0.168, 0.6726, 0.0132], ["N", 0.3314, 0.0033, 0.0149], ["N", 0.1695, 0.1705, 0.0153], ["N", 0.3324, 0.504, 0.0153], ["N", 0.4986, 0.8316, 0.0122], ["N", 0.5003, 0.3366, 0.0136], ["N", 0.6673, 0.6709, 0.015], ["N", 0.8339, 0.0015, 0.0143], ["N", 0.6677, 0.1668, 0.0147], ["N", 0.8354, 0.5045, 0.0147], ["N", 0.0039, 0.8374, 0.0132], ["N", 0.9956, 0.3333, 0.0139], ["Ga", 0.168, 0.6687, 0.0569], ["Ga", 0.332, 0.9998, 0.0579], ["Ga", 0.1673, 0.1669, 0.0584], ["Ga", 0.3335, 0.5016, 0.0582], ["Ga", 0.4993, 0.8318, 0.0569], ["Ga", 0.4993, 0.3335, 0.0579], ["Ga", 0.6669, 0.6676, 0.0582], ["Ga", 0.8333, 1.0, 0.0578], ["Ga", 0.6672, 0.1662, 0.0582], ["Ga", 0.8343, 0.5009, 0.0584], ["Ga", 0.002, 0.8343, 0.0573], ["Ga", 0.9988, 0.333, 0.058], ["N", 0.0, 0.5, 0.0723], ["N", 0.1667, 0.8333, 0.0723], ["N", 0.0, 0.0, 0.0723], ["N", 0.1667, 0.3333, 0.0723], ["N", 0.3333, 0.6667, 0.0723], ["N", 0.3333, 0.1667, 0.0723], ["N", 0.5, 0.5, 0.0723], ["N", 0.6667, 0.8333, 0.0723], ["N", 0.5, 0.0, 0.0723], ["N", 0.6667, 0.3333, 0.0723], ["N", 0.8333, 0.6667, 0.0723], ["N", 0.8333, 0.1667, 0.0723], ["Ga", 0.0, 0.5, 0.1161], ["Ga", 0.1667, 0.8333, 0.1161], ["Ga", 0.0, 0.0, 0.1161], ["Ga", 0.1667, 0.3333, 0.1161], ["Ga", 0.3333, 0.6667, 0.1161], ["Ga", 0.3333, 0.1667, 0.1161], ["Ga", 0.5, 0.5, 0.1161], ["Ga", 0.6667, 0.8333, 0.1161], ["Ga", 0.5, 0.0, 0.1161], ["Ga", 0.6667, 0.3333, 0.1161], ["Ga", 0.8333, 0.6667, 0.1161], ["Ga", 0.8333, 0.1667, 0.1161], ["N", 0.1667, 0.6667, 0.1304], ["N", 0.3333, 1.0, 0.1304], ["N", 0.1667, 0.1667, 0.1304], ["N", 0.3333, 0.5, 0.1304], ["N", 0.5, 0.8333, 0.1304], ["N", 0.5, 0.3333, 0.1304], ["N", 0.6667, 0.6667, 0.1304], ["N", 0.8333, 1.0, 0.1304], ["N", 0.6667, 0.1667, 0.1304], ["N", 0.8333, 0.5, 0.1304], ["N", 0.0, 0.8333, 0.1304], ["N", 1.0, 0.3333, 0.1304], ["Ga", 0.1667, 0.6667, 0.1741], ["Ga", 0.3333, 1.0, 0.1741], ["Ga", 0.1667, 0.1667, 0.1741], ["Ga", 0.3333, 0.5, 0.1741], ["Ga", 0.5, 0.8333, 0.1741], ["Ga", 0.5, 0.3333, 0.1741], ["Ga", 0.6667, 0.6667, 0.1741], ["Ga", 0.8333, 1.0, 0.1741], ["Ga", 0.6667, 0.1667, 0.1741], ["Ga", 0.8333, 0.5, 0.1741], ["Ga", 0.0, 0.8333, 0.1741], ["Ga", 1.0, 0.3333, 0.1741], ["N", 0.0, 0.5, 0.1884], ["N", 0.1667, 0.8333, 0.1884], ["N", 0.0, 0.0, 0.1884], ["N", 0.1667, 0.3333, 0.1884], ["N", 0.3333, 0.6667, 0.1884], ["N", 0.3333, 0.1667, 0.1884], ["N", 0.5, 0.5, 0.1884], ["N", 0.6667, 0.8333, 0.1884], ["N", 0.5, 0.0, 0.1884], ["N", 0.6667, 0.3333, 0.1884], ["N", 0.8333, 0.6667, 0.1884], ["N", 0.8333, 0.1667, 0.1884], ["Ga", 0.0, 0.5, 0.2321], ["Ga", 0.1667, 0.8333, 0.2321], ["Ga", 0.0, 0.0, 0.2321], ["Ga", 0.1667, 0.3333, 0.2321], ["Ga", 0.3333, 0.6667, 0.2321], ["Ga", 0.3333, 0.1667, 0.2321], ["Ga", 0.5, 0.5, 0.2321], ["Ga", 0.6667, 0.8333, 0.2321], ["Ga", 0.5, 0.0, 0.2321], ["Ga", 0.6667, 0.3333, 0.2321], ["Ga", 0.8333, 0.6667, 0.2321], ["Ga", 0.8333, 0.1667, 0.2321], ["N", 0.1667, 0.6667, 0.2464], ["N", 0.3333, 1.0, 0.2464], ["N", 0.1667, 0.1667, 0.2464], ["N", 0.3333, 0.5, 0.2464], ["N", 0.5, 0.8333, 0.2464], ["N", 0.5, 0.3333, 0.2464], ["N", 0.6667, 0.6667, 0.2464], ["N", 0.8333, 1.0, 0.2464], ["N", 0.6667, 0.1667, 0.2464], ["N", 0.8333, 0.5, 0.2464], ["N", 0.0, 0.8333, 0.2464], ["N", 1.0, 0.3333, 0.2464], ["H", 0.3333, 1.0, 0.2692], ["H", 0.1667, 0.1667, 0.2692], ["H", 0.3333, 0.5, 0.2692], ["H", 0.5, 0.8333, 0.2692], ["H", 0.6667, 0.6667, 0.2692], ["H", 0.6667, 0.1667, 0.2692], ["H", 0.8333, 0.5, 0.2692], ["H", 0.0, 0.8333, 0.2692], ["H", 1.0, 0.3333, 0.2692], ["O", 0.1637, 0.3477, 0.9617], ["Al", 0.2965, 0.0216, 0.9354], ["O", 0.8543, 0.8374, 0.7154], ["O", 0.3323, 0.6847, 0.6658], ["O", 0.5041, 0.5018, 0.6673], ["O", 0.647, 0.6351, 0.7847], ["O", 0.3508, 0.7931, 0.7132], ["O", 0.6468, 0.1091, 0.7617], ["O", 0.7243, 0.4481, 0.774], ["O", 0.6882, 0.8198, 0.8482], ["O", 0.4076, 0.3369, 0.719], ["O", 0.3171, 0.1704, 0.9578], ["Hf", 0.837, 0.4508, 0.8686], ["Hf", 0.842, 0.5144, 0.9363], ["Hf", 0.5534, 0.0849, 0.8724], ["O", 0.8495, 0.8634, 0.9067], ["O", 0.9419, 0.585, 0.8327], ["O", 0.8543, 0.3018, 0.7989], ["Al", 0.8168, 0.4492, 0.6954], ["Al", 0.7504, 0.1398, 0.7281], ["O", 0.8941, 0.2032, 0.6672], ["Hf", 0.163, 0.632, 0.6945], ["O", 0.7052, 0.0964, 0.8988], ["Hf", 0.2972, 0.3387, 0.8122], ["O", 0.4892, 0.0268, 0.9615], ["O", 0.2789, 0.1478, 0.8265], ["Hf", 0.3058, 0.1558, 0.7432], ["Hf", 0.9479, 0.214, 0.8265], ["Al", 0.0311, 0.2676, 0.6922], ["O", 0.0282, 0.9937, 0.6647], ["Hf", 0.0648, 0.9956, 0.8223], ["O", 0.8288, 0.3513, 0.9114], ["Al", 0.1363, 0.8316, 0.7788], ["O", 0.5322, 0.1087, 0.8227], ["O", 0.6213, 0.3012, 0.8696], ["O", 0.3542, 0.0357, 0.7721], ["O", 0.4133, 0.3062, 0.7766], ["O", 0.8095, 0.9398, 0.7703], ["O", 0.0757, 0.5643, 0.8765], ["Hf", 0.0158, 0.8502, 0.6896], ["O", 0.5962, 0.6415, 0.8904], ["O", 0.4401, 0.8806, 0.8659], ["O", 0.1449, 0.7897, 0.6695], ["O", 0.0777, 0.1749, 0.8016], ["Al", 0.4908, 0.8545, 0.685], ["O", 0.2946, 0.6372, 0.9564], ["O", 0.1962, 0.894, 0.8176], ["O", 0.5479, 0.6234, 0.7283], ["O", 0.2503, 0.7777, 0.765], ["O", 0.8987, 0.2929, 0.8627], ["Al", 0.171, 0.3895, 0.7491], ["Al", 0.9067, 0.2431, 0.9011], ["O", 0.9864, 0.5949, 0.7196], ["Al", 0.151, 0.4876, 0.9439], ["O", 0.1374, 0.4356, 0.712], ["O", 0.4527, 0.0869, 0.9092], ["Al", 0.6845, 0.1479, 0.7993], ["Hf", 0.7954, 0.6052, 0.8047], ["O", 0.0934, 0.3822, 0.9094], ["O", 0.8883, 0.6179, 0.8952], ["O", 0.1923, 0.3084, 0.6696], ["Hf", 0.9668, 0.0095, 0.7439], ["Hf", 0.6709, 0.6721, 0.6943], ["O", 0.5032, 0.8281, 0.775], ["Al", 0.3644, 0.3431, 0.6817], ["O", 0.6487, 0.4749, 0.9189], ["Hf", 0.6672, 0.8281, 0.8009], ["O", 0.9767, 0.4972, 0.669], ["Al", 0.3631, 0.0638, 0.8108], ["Al", 0.5016, 0.1552, 0.6826], ["O", 0.8126, 0.3264, 0.7238], ["Hf", 0.6535, 0.6551, 0.9359], ["Hf", 0.1901, 0.22, 0.9327], ["O", 0.6199, 0.8073, 0.6695], ["O", 0.6074, 0.9851, 0.7131], ["Hf", 0.5174, 0.4179, 0.8816], ["O", 0.5022, 0.5421, 0.9611], ["O", 0.9159, 0.148, 0.7227], ["O", 0.6988, 0.3364, 0.9613], ["O", 0.3121, 0.4735, 0.776], ["O", 0.0037, 0.5024, 0.9579], ["O", 0.8015, 0.1273, 0.9558], ["O", 0.8169, 0.6577, 0.9598], ["Hf", 0.9167, 0.4747, 0.7586], ["O", 0.7434, 0.0446, 0.8179], ["O", 0.0317, 0.8679, 0.8638], ["Hf", 0.5673, 0.4782, 0.7506], ["O", 0.7161, 0.5503, 0.8489], ["O", 0.1526, 0.22, 0.7434], ["O", 0.3309, 0.5768, 0.8831], ["O", 0.4616, 0.6807, 0.8193], ["O", 0.3762, 0.197, 0.6663], ["O", 0.1366, 0.9885, 0.7213], ["Hf", 0.646, 0.1598, 0.9385], ["Hf", 0.3094, 0.6556, 0.7888], ["O", 0.9721, 0.6705, 0.7778], ["O", 0.2251, 0.675, 0.8252], ["O", 0.1537, 0.3766, 0.8391], ["O", 0.4409, 0.1069, 0.7193], ["O", 0.7063, 0.8457, 0.9569], ["O", 0.0799, 0.9596, 0.7761], ["O", 0.9713, 0.1233, 0.911], ["O", 0.3413, 0.3272, 0.9036], ["O", 0.869, 0.8065, 0.8187], ["O", 0.837, 0.6812, 0.6675], ["Al", 0.8562, 0.9958, 0.9403], ["O", 0.1696, 0.0443, 0.9106], ["Hf", 0.1171, 0.7253, 0.8512], ["Hf", 0.4815, 0.7249, 0.8623], ["Hf", 0.4494, 0.9418, 0.7463], ["O", 0.4381, 0.4274, 0.8421], ["O", 0.7039, 0.5122, 0.7142], ["O", 0.0965, 0.4811, 0.7682], ["Hf", 0.802, 0.7462, 0.8673], ["Al", 0.1616, 0.4654, 0.8735], ["O", 0.4885, 0.0011, 0.6651], ["Al", 0.0159, 0.9988, 0.8899], ["O", 0.193, 0.8715, 0.9558], ["O", 0.0104, 0.0431, 0.9604], ["O", 0.6671, 0.3115, 0.671], ["O", 0.9865, 0.0699, 0.8545]]}, "structure_after_r2scan": {"lattice_angstrom": [[9.567, 5.524, 0.0], [-9.567, 5.524, 0.0], [0.0, 0.0, 44.754]], "sites_fractional": [["Ga", 0.9953, 0.4948, 0.6278], ["Ga", 0.1656, 0.8249, 0.6278], ["Ga", 0.0012, 0.9977, 0.6256], ["Ga", 0.168, 0.3285, 0.6277], ["Ga", 0.3318, 0.6629, 0.6256], ["Ga", 0.3339, 0.1644, 0.6254], ["Ga", 0.5035, 0.5007, 0.6259], ["Ga", 0.6622, 0.8311, 0.6283], ["Ga", 0.5, 0.9984, 0.6243], ["Ga", 0.6676, 0.3303, 0.6285], ["Ga", 0.8345, 0.6661, 0.6264], ["Ga", 0.8412, 0.169, 0.6291], ["N", 0.1629, 0.6604, 0.6124], ["N", 0.3294, 0.9952, 0.6126], ["N", 0.1683, 0.1652, 0.6119], ["N", 0.3337, 0.4962, 0.6128], ["N", 0.4991, 0.8312, 0.6118], ["N", 0.5035, 0.3326, 0.6123], ["N", 0.6682, 0.6685, 0.6128], ["N", 0.8313, 0.9968, 0.6139], ["N", 0.6716, 0.1665, 0.6133], ["N", 0.8303, 0.4967, 0.6132], ["N", 0.0022, 0.8297, 0.6122], ["N", 0.0058, 0.3349, 0.6127], ["Ga", 0.1656, 0.6657, 0.569], ["Ga", 0.3318, 0.9988, 0.5688], ["Ga", 0.1669, 0.167, 0.5686], ["Ga", 0.3328, 0.499, 0.5691], ["Ga", 0.5003, 0.8329, 0.5686], ["Ga", 0.5013, 0.3336, 0.5689], ["Ga", 0.6672, 0.6676, 0.5691], ["Ga", 0.8325, 0.9997, 0.5697], ["Ga", 0.6685, 0.1677, 0.5694], ["Ga", 0.8328, 0.4993, 0.5693], ["Ga", 0.0007, 0.8328, 0.5689], ["Ga", 0.0012, 0.3339, 0.5693], ["N", 0.0, 0.5, 0.5546], ["N", 0.1667, 0.8333, 0.5546], ["N", 0.0, 0.0, 0.5546], ["N", 0.1667, 0.3333, 0.5546], ["N", 0.3333, 0.6667, 0.5546], ["N", 0.3333, 0.1667, 0.5546], ["N", 0.5, 0.5, 0.5546], ["N", 0.6667, 0.8333, 0.5546], ["N", 0.5, 0.0, 0.5546], ["N", 0.6667, 0.3333, 0.5546], ["N", 0.8333, 0.6667, 0.5546], ["N", 0.8333, 0.1667, 0.5546], ["Ga", 0.0, 0.5, 0.5109], ["Ga", 0.1667, 0.8333, 0.5109], ["Ga", 0.0, 0.0, 0.5109], ["Ga", 0.1667, 0.3333, 0.5109], ["Ga", 0.3333, 0.6667, 0.5109], ["Ga", 0.3333, 0.1667, 0.5109], ["Ga", 0.5, 0.5, 0.5109], ["Ga", 0.6667, 0.8333, 0.5109], ["Ga", 0.5, 0.0, 0.5109], ["Ga", 0.6667, 0.3333, 0.5109], ["Ga", 0.8333, 0.6667, 0.5109], ["Ga", 0.8333, 0.1667, 0.5109], ["N", 0.1667, 0.6667, 0.4966], ["N", 0.3333, 1.0, 0.4966], ["N", 0.1667, 0.1667, 0.4966], ["N", 0.3333, 0.5, 0.4966], ["N", 0.5, 0.8333, 0.4966], ["N", 0.5, 0.3333, 0.4966], ["N", 0.6667, 0.6667, 0.4966], ["N", 0.8333, 1.0, 0.4966], ["N", 0.6667, 0.1667, 0.4966], ["N", 0.8333, 0.5, 0.4966], ["N", 0.0, 0.8333, 0.4966], ["N", 1.0, 0.3333, 0.4966], ["Ga", 0.1667, 0.6667, 0.4528], ["Ga", 0.3333, 1.0, 0.4528], ["Ga", 0.1667, 0.1667, 0.4528], ["Ga", 0.3333, 0.5, 0.4528], ["Ga", 0.5, 0.8333, 0.4528], ["Ga", 0.5, 0.3333, 0.4528], ["Ga", 0.6667, 0.6667, 0.4528], ["Ga", 0.8333, 1.0, 0.4528], ["Ga", 0.6667, 0.1667, 0.4528], ["Ga", 0.8333, 0.5, 0.4528], ["Ga", 0.0, 0.8333, 0.4528], ["Ga", 1.0, 0.3333, 0.4528], ["N", 0.0, 0.5, 0.4385], ["N", 0.1667, 0.8333, 0.4385], ["N", 0.0, 0.0, 0.4385], ["N", 0.1667, 0.3333, 0.4385], ["N", 0.3333, 0.6667, 0.4385], ["N", 0.3333, 0.1667, 0.4385], ["N", 0.5, 0.5, 0.4385], ["N", 0.6667, 0.8333, 0.4385], ["N", 0.5, 0.0, 0.4385], ["N", 0.6667, 0.3333, 0.4385], ["N", 0.8333, 0.6667, 0.4385], ["N", 0.8333, 0.1667, 0.4385], ["Ga", 0.0, 0.5, 0.3948], ["Ga", 0.1667, 0.8333, 0.3948], ["Ga", 0.0, 0.0, 0.3948], ["Ga", 0.1667, 0.3333, 0.3948], ["Ga", 0.3333, 0.6667, 0.3948], ["Ga", 0.3333, 0.1667, 0.3948], ["Ga", 0.5, 0.5, 0.3948], ["Ga", 0.6667, 0.8333, 0.3948], ["Ga", 0.5, 0.0, 0.3948], ["Ga", 0.6667, 0.3333, 0.3948], ["Ga", 0.8333, 0.6667, 0.3948], ["Ga", 0.8333, 0.1667, 0.3948], ["N", 0.1667, 0.6667, 0.3805], ["N", 0.3333, 1.0, 0.3805], ["N", 0.1667, 0.1667, 0.3805], ["N", 0.3333, 0.5, 0.3805], ["N", 0.5, 0.8333, 0.3805], ["N", 0.5, 0.3333, 0.3805], ["N", 0.6667, 0.6667, 0.3805], ["N", 0.8333, 1.0, 0.3805], ["N", 0.6667, 0.1667, 0.3805], ["N", 0.8333, 0.5, 0.3805], ["N", 0.0, 0.8333, 0.3805], ["N", 1.0, 0.3333, 0.3805], ["H", 0.3333, 1.0, 0.3577], ["H", 0.1667, 0.1667, 0.3577], ["H", 0.3333, 0.5, 0.3577], ["H", 0.5, 0.8333, 0.3577], ["H", 0.6667, 0.6667, 0.3577], ["H", 0.6667, 0.1667, 0.3577], ["H", 0.8333, 0.5, 0.3577], ["H", 0.0, 0.8333, 0.3577], ["H", 1.0, 0.3333, 0.3577], ["Ga", 0.002, 0.5044, 0.0005], ["Ga", 0.1712, 0.8395, 0.9957], ["Ga", 0.0035, 0.005, 0.0003], ["Ga", 0.1667, 0.3358, 0.0029], ["Ga", 0.3291, 0.6644, 0.9961], ["Ga", 0.3321, 0.1682, 0.9994], ["Ga", 0.4971, 0.5043, 0.0012], ["Ga", 0.6683, 0.8353, 0.9993], ["Ga", 0.4956, 0.9994, 0.002], ["Ga", 0.6677, 0.3345, 0.0024], ["Ga", 0.8335, 0.6713, 0.0018], ["Ga", 0.8307, 0.1635, 0.9991], ["N", 0.1674, 0.6724, 0.0133], ["N", 0.3313, 0.0034, 0.0148], ["N", 0.1688, 0.17, 0.0152], ["N", 0.3316, 0.5034, 0.0154], ["N", 0.4982, 0.8306, 0.0124], ["N", 0.4997, 0.3358, 0.0136], ["N", 0.6672, 0.6703, 0.0151], ["N", 0.8331, 0.0011, 0.0144], ["N", 0.6677, 0.1665, 0.015], ["N", 0.835, 0.5037, 0.0146], ["N", 0.0032, 0.837, 0.0131], ["N", 0.9949, 0.3325, 0.0139], ["Ga", 0.1678, 0.6687, 0.0569], ["Ga", 0.3319, 1.0, 0.0578], ["Ga", 0.1672, 0.1669, 0.0583], ["Ga", 0.3333, 0.5015, 0.0582], ["Ga", 0.4992, 0.8316, 0.057], ["Ga", 0.4991, 0.3332, 0.0577], ["Ga", 0.6669, 0.6676, 0.0583], ["Ga", 0.8332, 0.0001, 0.0578], ["Ga", 0.6672, 0.1662, 0.0583], ["Ga", 0.8343, 0.5009, 0.0583], ["Ga", 0.0018, 0.8343, 0.0572], ["Ga", 0.9985, 0.3329, 0.0579], ["N", 0.0, 0.5, 0.0723], ["N", 0.1667, 0.8333, 0.0723], ["N", 0.0, 0.0, 0.0723], ["N", 0.1667, 0.3333, 0.0723], ["N", 0.3333, 0.6667, 0.0723], ["N", 0.3333, 0.1667, 0.0723], ["N", 0.5, 0.5, 0.0723], ["N", 0.6667, 0.8333, 0.0723], ["N", 0.5, 0.0, 0.0723], ["N", 0.6667, 0.3333, 0.0723], ["N", 0.8333, 0.6667, 0.0723], ["N", 0.8333, 0.1667, 0.0723], ["Ga", 0.0, 0.5, 0.1161], ["Ga", 0.1667, 0.8333, 0.1161], ["Ga", 0.0, 0.0, 0.1161], ["Ga", 0.1667, 0.3333, 0.1161], ["Ga", 0.3333, 0.6667, 0.1161], ["Ga", 0.3333, 0.1667, 0.1161], ["Ga", 0.5, 0.5, 0.1161], ["Ga", 0.6667, 0.8333, 0.1161], ["Ga", 0.5, 0.0, 0.1161], ["Ga", 0.6667, 0.3333, 0.1161], ["Ga", 0.8333, 0.6667, 0.1161], ["Ga", 0.8333, 0.1667, 0.1161], ["N", 0.1667, 0.6667, 0.1304], ["N", 0.3333, 1.0, 0.1304], ["N", 0.1667, 0.1667, 0.1304], ["N", 0.3333, 0.5, 0.1304], ["N", 0.5, 0.8333, 0.1304], ["N", 0.5, 0.3333, 0.1304], ["N", 0.6667, 0.6667, 0.1304], ["N", 0.8333, 1.0, 0.1304], ["N", 0.6667, 0.1667, 0.1304], ["N", 0.8333, 0.5, 0.1304], ["N", 0.0, 0.8333, 0.1304], ["N", 1.0, 0.3333, 0.1304], ["Ga", 0.1667, 0.6667, 0.1741], ["Ga", 0.3333, 1.0, 0.1741], ["Ga", 0.1667, 0.1667, 0.1741], ["Ga", 0.3333, 0.5, 0.1741], ["Ga", 0.5, 0.8333, 0.1741], ["Ga", 0.5, 0.3333, 0.1741], ["Ga", 0.6667, 0.6667, 0.1741], ["Ga", 0.8333, 1.0, 0.1741], ["Ga", 0.6667, 0.1667, 0.1741], ["Ga", 0.8333, 0.5, 0.1741], ["Ga", 0.0, 0.8333, 0.1741], ["Ga", 1.0, 0.3333, 0.1741], ["N", 0.0, 0.5, 0.1884], ["N", 0.1667, 0.8333, 0.1884], ["N", 0.0, 0.0, 0.1884], ["N", 0.1667, 0.3333, 0.1884], ["N", 0.3333, 0.6667, 0.1884], ["N", 0.3333, 0.1667, 0.1884], ["N", 0.5, 0.5, 0.1884], ["N", 0.6667, 0.8333, 0.1884], ["N", 0.5, 0.0, 0.1884], ["N", 0.6667, 0.3333, 0.1884], ["N", 0.8333, 0.6667, 0.1884], ["N", 0.8333, 0.1667, 0.1884], ["Ga", 0.0, 0.5, 0.2321], ["Ga", 0.1667, 0.8333, 0.2321], ["Ga", 0.0, 0.0, 0.2321], ["Ga", 0.1667, 0.3333, 0.2321], ["Ga", 0.3333, 0.6667, 0.2321], ["Ga", 0.3333, 0.1667, 0.2321], ["Ga", 0.5, 0.5, 0.2321], ["Ga", 0.6667, 0.8333, 0.2321], ["Ga", 0.5, 0.0, 0.2321], ["Ga", 0.6667, 0.3333, 0.2321], ["Ga", 0.8333, 0.6667, 0.2321], ["Ga", 0.8333, 0.1667, 0.2321], ["N", 0.1667, 0.6667, 0.2464], ["N", 0.3333, 1.0, 0.2464], ["N", 0.1667, 0.1667, 0.2464], ["N", 0.3333, 0.5, 0.2464], ["N", 0.5, 0.8333, 0.2464], ["N", 0.5, 0.3333, 0.2464], ["N", 0.6667, 0.6667, 0.2464], ["N", 0.8333, 1.0, 0.2464], ["N", 0.6667, 0.1667, 0.2464], ["N", 0.8333, 0.5, 0.2464], ["N", 0.0, 0.8333, 0.2464], ["N", 1.0, 0.3333, 0.2464], ["H", 0.3333, 1.0, 0.2692], ["H", 0.1667, 0.1667, 0.2692], ["H", 0.3333, 0.5, 0.2692], ["H", 0.5, 0.8333, 0.2692], ["H", 0.6667, 0.6667, 0.2692], ["H", 0.6667, 0.1667, 0.2692], ["H", 0.8333, 0.5, 0.2692], ["H", 0.0, 0.8333, 0.2692], ["H", 1.0, 0.3333, 0.2692], ["O", 0.1617, 0.346, 0.9617], ["Al", 0.2879, 0.0202, 0.9348], ["O", 0.8505, 0.8318, 0.7158], ["O", 0.3284, 0.6809, 0.666], ["O", 0.5028, 0.4987, 0.6675], ["O", 0.6412, 0.6299, 0.7852], ["O", 0.3485, 0.7887, 0.7135], ["O", 0.6411, 0.1048, 0.762], ["O", 0.7189, 0.4429, 0.7746], ["O", 0.6809, 0.8176, 0.8493], ["O", 0.4045, 0.3335, 0.7192], ["O", 0.3105, 0.168, 0.9577], ["Hf", 0.8349, 0.4481, 0.8683], ["Hf", 0.8385, 0.5102, 0.9361], ["Hf", 0.5452, 0.0802, 0.8724], ["O", 0.8441, 0.8595, 0.9069], ["O", 0.9393, 0.5877, 0.8335], ["O", 0.8472, 0.2987, 0.7995], ["Al", 0.8158, 0.4471, 0.6959], ["Al", 0.7456, 0.1351, 0.7284], ["O", 0.8921, 0.1994, 0.6677], ["Hf", 0.1607, 0.6283, 0.6953], ["O", 0.6983, 0.0924, 0.8981], ["Hf", 0.2915, 0.3306, 0.8124], ["O", 0.4924, 0.024, 0.962], ["O", 0.2711, 0.1401, 0.8265], ["Hf", 0.3029, 0.151, 0.7427], ["Hf", 0.9429, 0.2095, 0.8263], ["Al", 0.0283, 0.2633, 0.6927], ["O", 0.0267, 0.9914, 0.6654], ["Hf", 0.0566, 0.9881, 0.822], ["O", 0.8269, 0.3484, 0.9113], ["Al", 0.1325, 0.8261, 0.7786], ["O", 0.5246, 0.1029, 0.8228], ["O", 0.618, 0.2966, 0.8702], ["O", 0.3434, 0.0255, 0.772], ["O", 0.4092, 0.2981, 0.7766], ["O", 0.8041, 0.9353, 0.7708], ["O", 0.0697, 0.5592, 0.8768], ["Hf", 0.0129, 0.8464, 0.69], ["O", 0.5904, 0.6357, 0.8906], ["O", 0.4267, 0.8749, 0.8665], ["O", 0.1423, 0.787, 0.6698], ["O", 0.0701, 0.1675, 0.8014], ["Al", 0.488, 0.8508, 0.6853], ["O", 0.293, 0.6343, 0.9566], ["O", 0.1896, 0.887, 0.8176], ["O", 0.5453, 0.6195, 0.7286], ["O", 0.2445, 0.769, 0.7649], ["O", 0.8979, 0.2902, 0.8627], ["Al", 0.1665, 0.3825, 0.7496], ["Al", 0.9013, 0.2385, 0.9009], ["O", 0.9829, 0.5905, 0.7199], ["Al", 0.1493, 0.4858, 0.9436], ["O", 0.1339, 0.4308, 0.7126], ["O", 0.4453, 0.0829, 0.9095], ["Al", 0.6781, 0.1438, 0.7996], ["Hf", 0.7912, 0.6015, 0.8048], ["O", 0.0896, 0.3768, 0.9096], ["O", 0.8808, 0.6123, 0.8953], ["O", 0.1909, 0.3067, 0.67], ["Hf", 0.9603, 0.0028, 0.7443], ["Hf", 0.668, 0.6679, 0.6949], ["O", 0.4977, 0.8227, 0.7756], ["Al", 0.3629, 0.3407, 0.6819], ["O", 0.6437, 0.4695, 0.9194], ["Hf", 0.6619, 0.8232, 0.8017], ["O", 0.9757, 0.4941, 0.6692], ["Al", 0.3555, 0.0571, 0.8106], ["Al", 0.5006, 0.1533, 0.6829], ["O", 0.8084, 0.322, 0.7243], ["Hf", 0.6502, 0.651, 0.9358], ["Hf", 0.1838, 0.2192, 0.9319], ["O", 0.6168, 0.8037, 0.6698], ["O", 0.6039, 0.9788, 0.7138], ["Hf", 0.5147, 0.4136, 0.8815], ["O", 0.501, 0.5409, 0.9615], ["O", 0.9116, 0.1446, 0.7234], ["O", 0.6962, 0.3323, 0.9614], ["O", 0.3084, 0.4672, 0.7762], ["O", 0.0019, 0.5004, 0.9579], ["O", 0.7979, 0.1241, 0.9556], ["O", 0.8137, 0.6529, 0.96], ["Hf", 0.9116, 0.4687, 0.7593], ["O", 0.737, 0.0404, 0.8181], ["O", 0.0253, 0.8637, 0.8639], ["Hf", 0.5631, 0.4735, 0.7512], ["O", 0.7106, 0.5445, 0.8488], ["O", 0.1489, 0.2137, 0.7435], ["O", 0.3242, 0.5719, 0.8833], ["O", 0.4559, 0.677, 0.8201], ["O", 0.3747, 0.1944, 0.6666], ["O", 0.1326, 0.9802, 0.7221], ["Hf", 0.642, 0.1567, 0.9381], ["Hf", 0.3042, 0.6486, 0.7892], ["O", 0.9682, 0.664, 0.7782], ["O", 0.2174, 0.6656, 0.8253], ["O", 0.1493, 0.3698, 0.8392], ["O", 0.44, 0.1046, 0.7195], ["O", 0.7045, 0.8419, 0.9574], ["O", 0.0689, 0.9487, 0.7765], ["O", 0.9651, 0.119, 0.9108], ["O", 0.3386, 0.3231, 0.9035], ["O", 0.8586, 0.8012, 0.8193], ["O", 0.8347, 0.677, 0.6678], ["Al", 0.8523, 0.9916, 0.9403], ["O", 0.163, 0.0411, 0.9102], ["Hf", 0.1174, 0.7234, 0.8518], ["Hf", 0.4743, 0.7219, 0.863], ["Hf", 0.4453, 0.9352, 0.7468], ["O", 0.4318, 0.42, 0.8422], ["O", 0.7015, 0.5087, 0.7147], ["O", 0.0896, 0.4706, 0.7689], ["Hf", 0.795, 0.741, 0.8673], ["Al", 0.1556, 0.4599, 0.8733], ["O", 0.4879, 0.9989, 0.6655], ["Al", 0.009, 0.9944, 0.8895], ["O", 0.1913, 0.8708, 0.9559], ["O", 0.007, 0.0417, 0.9604], ["O", 0.6654, 0.3098, 0.6712], ["O", 0.9787, 0.0641, 0.8543]]}, "definitions": "The barrier for holes is the channel's valence edge less the insulator's, and that for electrons is the insulator's conduction edge less the channel's. By our own rule, the glass's valence edge passes over one filled level for every 20 anions, which in oxides usually puts it 0.2 to 0.7 eV under the highest, and with nitrogen can put it further. Its conduction edge passes over up to as many empty levels that are spread over fewer than ten atoms.", "run_times": ["r²SCAN and HSE06 on the channel's crystal (4 atoms): 11 s on 16 vCPUs (Intel Xeon).", "melt, quench and vibrations of the glass with PET-MAD, 6 runs (112 atoms): 1,629 to 2,533 s each on 4 vCPUs (AMD EPYC).", "r²SCAN relaxation of the glass in the DFT code, 6 runs (112 atoms): 223 to 724 s each on 16 vCPUs (AMD EPYC, Intel Xeon).", "levels of the glass in the DFT code, once with HSE06 and twice with dielectric-dependent PBE0, 6 runs (112 atoms): 414 to 774 s each on 16 vCPUs (AMD EPYC, Intel Xeon).", "melt and quench of the insulator on the channel with PET-MAD, 10 runs (289 atoms): 720 to 1,611 s each on 16 vCPUs (AMD EPYC, Intel Xeon).", "r²SCAN relaxation of the stack in the DFT code, 10 runs (379 atoms): 372 to 652 s each on 16 vCPUs (AMD EPYC, Intel Xeon)."]}